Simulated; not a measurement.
{"fragment": "SiH3OC(CF3)(CHC(CF3)(O))", "formula": "SiC5H4O2F6", "face": "Rh(211)", "about": "Part of a network of reactions for the thermal atomic layer deposition of Rh on itself. The slab was cut from the crystal at rev-vdW-DF2's lattice (a = 3.811 Å), and is 8.4 Å thick, with its lowest 50% of atoms held. It has (111) terraces three atoms wide, between (100) steps. In rev-vdW-DF2's tests of this slab with Cl, CO and an adatom, a finer k-mesh than the energies' moved an energy of adsorption by up to 0.02 eV (1.3%), a wider cell (where the site was the same) by 0.006 eV (0.4%), and more held layers by 0.03 eV (1.7%), where the percentages are of those energies' mean size. The clean slab has no moment in rev-vdW-DF2, but r²SCAN+rVV10 has a magnetic state that is 2 meV an atom lower, which isn't used.", "method": "Plane-wave PAW DFT. rev-vdW-DF2 made the structures and vibrations, from starts that learned potentials proposed, and r²SCAN+rVV10, optB88-vdW and RPBE are single points on those structures. optB88-vdW is close kin to rev-vdW-DF2, so their agreement shows little, and RPBE has no dispersion, so it binds large fragments too weakly. A star marks what is adsorbed. Each fragment is alone in its cell on a clean face, where a film that grows is crowded and rough. Energies are electronic, with no zero-point energy unless they say so. The slab is Rh120, with its lowest 60 atoms held, in a cell of 1.78 nm² by 30 Å, with a dipole correction. Its k-mesh is 2×2 shifted for structures and 2×2 shifted for energies, which are extrapolated from a Gaussian smearing of 0.2 eV. Each energy had a search for lower electronic states. rev-vdW-DF2's also tested for a magnet, and the other methods have spin only where it found one. Free molecules and solids were relaxed in rev-vdW-DF2 too, in cells and meshes of their own, and each method has one cutoff for them and the slab. Atoms count as bonded within 1.22 times the sum of their covalent radii plus 0.1 Å, and hollows of different stacking aren't told apart. Wavenumbers are with the slab held still, so by the reduced mass the stretch of a bond to one of its atoms is too low, by up to about half where that atom is much the lighter.", "search": "The learned potential PET-MAD relaxed 64 starts, which were made by bringing the free molecule down onto the face, so a form that lies behind a barrier isn't among them. It then tried 32 changes to the lowest. Another learned potential relaxed 96 more starts. DFT relaxed 5 of the proposed structures.", "known_errors": ["Against 9 binding energies of H, O and small molecules on Ru, Rh and Ir, derived from measurements, the mean absolute error was 0.33 eV (29% of the mean size) in rev-vdW-DF2, 0.49 (43%) in r²SCAN+rVV10, 0.33 (29%) in optB88-vdW and 0.29 (25%) in RPBE. In rev-vdW-DF2, all of them were too strong. RPBE's error is mostly that of NH₃ and two alkanes, which it binds too weakly or not at all. In rev-vdW-DF2, 7 differences between them of over 0.2 eV (0.61 on average) were 25% off, and 100% had the right sign. So rev-vdW-DF2 missed our pass mark (0.2 eV and 25%, with differences under 50% off and 85% right in sign). Trends between faces are barely tested. No measured case had a halogen, a precursor or a large ligand, or was on Mo or a compound.", "A random 75 early fragments were searched again, about three times as hard and from another seed. In rev-vdW-DF2 that found a state over 0.1 eV lower (3% of a mean formation energy) in 6 of them, by at most 0.8 eV. The larger ones among them had had about 50 to 65 starts on PET-MAD, where later ones have 112."], "first_starts_that_became_something_else_on_PET-MAD": {"cyclo[C(CF3)CHC(CF3)OSiO]* + 3 H*": 20, "cyclo[C(CF3)CHC(CF3)OSiHO]* + 2 H*": 14, "SiHOC(CF3)(CHC(CF3)(O))* + 2 H*": 10, "SiOC(CF3)(CHC(CF3)(O))* + 3 H*": 6, "others": 2}, "adsorption_energy_eV": {"reaction": "SiH3OC(CF3)(CHC(CF3)(O))(g) → SiH3OC(CF3)(CHC(CF3)(O))*", "rev-vdW-DF2": -2.41, "r²SCAN+rVV10": -3.01, "optB88-vdW": -2.52, "RPBE": -0.46, "range": "2.55 eV, 121% of their mean size (0.60 eV without RPBE)", "signs": "agree"}, "formation_energy_eV": {"reaction": "2 H2O(g) + 5 CH4(g) + SiH4(g) + 6 HF(g) → SiH3OC(CF3)(CHC(CF3)(O))* + 15 H2(g)", "rev-vdW-DF2": 7.11, "r²SCAN+rVV10": 7.3, "optB88-vdW": 6.7, "RPBE": 10.86, "range": "4.16 eV, 52% of their mean size (0.60 eV without RPBE)", "signs": "agree"}, "desorption": {"about": "Whole, by detailed balance with an ideal gas, assuming that every collision sticks with no barrier, on 15 sites a nm². It may react sooner. The adsorbate's atoms vibrate harmonically on a rigid slab, with imaginary modes and those under 50 cm⁻¹ raised to that, which understates the entropy of what is loosely bound.", "°C": [200, 300, 400], "rev-vdW-DF2_zero_point_change_on_adsorbing_eV": -0.04, "free_energy_of_adsorption_at_10_Pa_eV": {"rev-vdW-DF2": [-0.93, -0.63, -0.32], "r²SCAN+rVV10": [-1.53, -1.22, -0.92], "optB88-vdW": [-1.05, -0.74, -0.43]}, "log10_rate_constant_per_s": {"rev-vdW-DF2": [-6.2, -1.8, 1.2], "r²SCAN+rVV10": [-12.6, -7.1, -3.2], "optB88-vdW": [-7.4, -2.8, 0.4], "range": [6.4, 5.3, 4.4]}, "unbound_at_this_structure_or_too_weakly_bound_for_a_rate_in": ["RPBE"]}, "in_rev-vdW-DF2": {"bonded": "O to 1 Rh; C to 1 Rh (×3)", "bonds_to_the_slab_Å": {"O1–Rh(s)": [2.06], "C2–Rh(s)": [2.15], "C3–Rh(s)": [2.16], "C5–Rh(s)": [2.15]}, "own_bonds_Å": {"O1–C2": 1.32, "C2–C3": 1.46, "C3–C5": 1.44, "C5–O6": 1.36, "O6–Si7": 1.69, "Si7–H8": 1.49, "Si7–H9": 1.49, "Si7–H10": 1.49, "C5–C11": 1.53, "C11–F12": 1.37, "C11–F13": 1.36, "C11–F14": 1.35, "C2–C15": 1.53, "C15–F16": 1.36, "C15–F17": 1.36, "C15–F18": 1.35}, "bader_charge_e": -0.63, "bader_charges_e": {"O1": -1.0, "C2": 0.64, "C3": -0.09, "C5": 0.56, "O6": -1.35, "Si7": 2.79, "C11": 1.73, "F12": -0.64, "F13": -0.62, "F14": -0.64, "C15": 1.74, "F16": -0.61, "F17": -0.64, "F18": -0.64}, "work_function_eV": {"clean": 5.14, "with_it": 5.28}, "d_band_centre_of_the_bonded_atoms_when_clean_eV": -1.6, "largest_move_of_a_slab_atom_Å": 0.13, "wavenumbers_cm-1": "25 34 44 52 55 63 74 79 109 125 153 202 204 234 253 289 301 310 369 383 413 421 480 508 530 544 609 628 650 665 684 690 721 775 805 873 879 926 952 1007 1041 1056 1060 1093 1104 1183 1231 1283 1332 1417 2122 2144 2180 3066", "poses_and_their_eV_above_it_on_the_structures_mesh": [["O to 1 Rh; C to 1 Rh (×3)", 0.0], ["O to 1 Rh (×2); C to 1 Rh (×2)", 0.2]], "structure_Å": "O1 0.00 0.00 2.04; C2 -0.82 -1.03 2.09; C3 -0.35 -2.41 2.13; H4 -1.04 -3.15 2.56; C5 1.03 -2.79 2.00; O6 2.09 -1.94 1.94; Si7 2.53 -0.52 2.74; H8 3.97 -0.79 3.07; H9 1.75 -0.36 3.99; H10 2.49 0.65 1.82; C11 1.47 -4.07 2.71; F12 0.51 -5.06 2.66; F13 1.69 -3.82 4.03; F14 2.60 -4.59 2.21; C15 -2.19 -0.79 2.74; F16 -2.07 -0.91 4.09; F17 -3.11 -1.70 2.34; F18 -2.68 0.44 2.49; Rh(s) -0.57 -0.30 0.08; Rh(s) 0.06 -3.01 0.10"}, "doubts": ["Some of these results are doubtful; see the notes after them."], "notes_on_the_results": {"doubts": ["In DFT 2 of its 5 starts didn't stay whole, and the lowest of those became cyclo[C(CF3)CHC(CF3)OSiHO]* + 2 H*, so this minimum may be a high and short-lived one, whose energy is no guide to how strongly the face binds it."]}, "run_times": ["a search for a fragment's poses with the learned potential PET-MAD (138 atoms): 1,046 s on 16 vCPUs (AMD EPYC).", "relaxations with a learned potential, and not DFT (138 atoms): 57 s on one shared H100.", "rev-vdW-DF2 relaxation of a slab, 6 runs (120 to 138 atoms): 124 to 1,886 s each on 16 vCPUs (AMD EPYC, Intel Xeon).", "rev-vdW-DF2 single point on a slab, with a search for lower electronic states, 3 runs (120 to 138 atoms): 100 to 954 s each on 16 vCPUs (AMD EPYC).", "r²SCAN+rVV10 single point on a slab, with a search for lower electronic states, 2 runs (120 to 138 atoms): 256 to 964 s each on 16 vCPUs (AMD EPYC, Intel Xeon).", "optB88-vdW single point on a slab, with a search for lower electronic states, 2 runs (120 to 138 atoms): 78 to 541 s each on 16 vCPUs (AMD EPYC, Intel Xeon).", "RPBE single point on a slab, with a search for lower electronic states, 2 runs (120 to 138 atoms): 68 to 144 s each on 16 vCPUs (AMD EPYC, Intel Xeon).", "rev-vdW-DF2 force constants of an adsorbate by finite differences in the DFT code, 3 runs (138 atoms): 3,702 to 10,180 s each on 16 vCPUs (Intel Xeon)."]}